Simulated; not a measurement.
{"formula": "K3Ce2NpN6", "space_group": "C2/m", "property": "relaxed structure and formation energy", "method": {"name": "r²SCAN", "program": "dft", "known_error": "On compounds of Pa to Cm in our tests, with or without rVV10, it missed over 50 measured formation enthalpies by 0.07 to 0.08 eV per atom and 147 volumes by 2.2% on average."}, "notes": ["A learned potential took the relaxation's first steps, and DFT finished it. No distortion of lower symmetry was looked for, except any that an order of spins or orbitals brings, so the crystal may be unstable against one.", "The values with spin–orbit coupling rest on a further run, with no atom moved. All the others leave it out. With Pa to Cm we haven't tested the coupling's effect on the formation energy against measurement, and it can differ much between functionals and between programs.", "The hull is built from a list of measured and predicted phases of these elements, in the same method. Most of those were relaxed by a learned potential and then loosely by DFT, which in a few left the potential's cell as it was.", "In our tests the cohesive energies of Th to Cm missed by up to 1 eV per atom.", "A label such as K1 counts that element's sites, in the structure's order.", "The formation energy is relative to bcc K, fcc Ce, α-Np and N₂ molecules.", "Our list of phases has no other structure of this formula, so none was compared.", "Neptunium has no stable isotope, so this crystal is radioactive.", "With spin–orbit coupling a gap in r²SCAN is usually too narrow, so it needn't be nearer the real one than the gap without."], "structure": {"cell": {"a": 6.161, "b": 10.674, "c": 6.671, "beta": 107.95}, "sites": [["K", "2a", 0, 0, 0], ["K", "4g", 0, 0.3347, 0], ["Ce", "4h", 0, 0.1667, 0.5], ["Np", "2d", 0, 0.5, 0.5], ["N", "4i", 0.2516, 0, 0.6633], ["N", "8j", 0.2061, 0.3484, 0.664]], "relaxed_in": "r²SCAN", "before_relaxation": {"source": "a calculated one from the Alexandria database", "space_group": "C2/m", "cell": {"a": 6.195, "b": 10.733, "c": 6.714, "beta": 107.94}, "sites": [["K", "2a", 0, 0, 0], ["K", "4g", 0, 0.3348, 0], ["Ce", "4h", 0, 0.1667, 0.5], ["Np", "2d", 0, 0.5, 0.5], ["N", "4i", 0.2507, 0, 0.6621], ["N", "8j", 0.206, 0.3481, 0.6628]]}}, "values": {"formation_energy_eV_per_atom": -1.028, "energy_above_hull_meV_per_atom": 23, "cohesive_energy_eV_per_atom": 4.66, "band_gap_eV": 1.01, "gap_is_direct": true, "least_direct_gap_eV": 1.01, "density_g_per_cm3": 5.72, "volume_Å3_per_atom": 17.39, "magnetic_order": "none", "formation_energy_with_spin_orbit_eV_per_atom": -1.058, "band_gap_with_spin_orbit_eV": 0.83, "least_direct_gap_with_spin_orbit_eV": 0.85, "dimensions_of_bonding": 3, "is_polar": false, "nearest_neighbours_Å": {"Np–N": 2.13, "Ce–N": 2.39, "K–N": 2.9}, "neighbours": {"K1": "6 N (4 at 2.90 and 2 at 3.10 Å)", "K2": "6 N (4 at 2.90 and 2 at 3.10 Å)", "Ce": "6 N at 2.39 Å, 3 Ce at 3.56 Å and 3 Np at 3.56 Å", "Np": "6 N (2 at 2.13 and 4 at 2.14 Å) and 6 Ce at 3.56 Å [NpN₆ octahedron, angles 82 to 98°]", "N1": "1 Np at 2.13 Å, 2 Ce at 2.39 Å and 3 K (2 at 2.90 and 1 at 3.10 Å)", "N2": "1 Np at 2.14 Å, 2 Ce at 2.39 Å and 3 K (2 at 2.90 and 1 at 3.10 Å)"}, "shortest_distances_of_other_pairs_Å": {"K–K": 3.53, "K–Np": 3.77, "K–Ce": 3.78}, "lowest_mixture_of_other_formulas": [{"formula": "K2CeNpN4", "space_group": "P2/m", "share_of_atoms": 0.667, "formation_energy_eV_per_atom": -1.077, "structure_is_from": "Alexandria"}, {"formula": "KCe2N3", "space_group": "P6_3/mmc", "share_of_atoms": 0.25, "formation_energy_eV_per_atom": -1.281, "structure_is_by_analogy": true}, {"formula": "KN2", "space_group": "C2/m", "share_of_atoms": 0.062, "formation_energy_eV_per_atom": -0.21, "structure_is_from": "Alexandria"}, {"formula": "K", "share_of_atoms": 0.021}], "energy_above_that_mixture_meV_per_atom": 23}, "notes_on_the_results": {"notes": ["Through its 6 N, Ce shares edges with 3 Ce and 3 Np. Through its 6 N, Np shares edges with 6 Ce. That count leaves out K.", "The relaxed crystal is itself among the listed phases, one from Alexandria.", "No moments survive from a start with parallel spins.", "The band gap is direct, at the zone-boundary point k = (0, 0, 0.5). Here k is in the reciprocal axes of the conventional cell.", "At its size, the gap in r²SCAN is typically 20 to 40% too narrow, by our tests, and can be under half the real one."]}, "run_times": {"relaxation_and_ground_state": ["The learned potential PET-OMat, first guess at the structure, which DFT may not use (12 atoms): 7 s on 4 vCPUs (AMD EPYC).", "r²SCAN single point, 3 runs (12 atoms): from 25 s (30 k-points) to 78 s (192 k-points) on 4 vCPUs (Intel Xeon), summing to 2.8 min.", "r²SCAN single point (12 atoms, 45 k-points, spin-polarised): 57 s on 16 vCPUs (Intel Xeon).", "r²SCAN relaxation (12 atoms, 45 k-points, 7 steps): 2.3 min on 4 vCPUs (Intel Xeon).", "r²SCAN single point with band energies (12 atoms, 45 k-points, bands at 118 k-points): 23 s on 16 vCPUs (Intel Xeon).", "r²SCAN single point with band energies (12 atoms, 45 k-points, bands at 11 k-points): 24 s on 4 vCPUs (Intel Xeon).", "r²SCAN+SOC single point with band energies, 2 runs (12 atoms, 30 k-points): 52 s (bands at 10 k-points) and 4.3 min (with a search for the band edges over many further k-points) on 16 vCPUs (Intel Xeon).", "Together these used 2.1 vCPU-hours."]}}